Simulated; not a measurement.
{"formula": "Ce2SiCl2", "space_group": "R-3m", "property": "magnetic ground state among collinear orders", "method": {"name": "r²SCAN+rVV10", "program": "dft", "known_error": "On compounds of Ce, Yb and the actinides in our tests, it told rightly whether a magnet has a net moment or is an antiferromagnet in 29 of 41, and gave moments to 30 of 43 that have no magnetic order. Its competing phases and elements may have used any of our builds. Put on one zero, their energies agreed within 0.13 meV per atom in nine of ten, but about one magnetic run in fifty ended in another state."}, "notes": ["The moments are spins alone, and a site's is that within a sphere whose radius is about 0.4 of its atom's shortest bond.", "r²SCAN leaves the 4f electron of trivalent Ce at the Fermi level, which can make an insulator a metal. A partly filled 4f shell has several states in r²SCAN, and a calculation can end in one that is up to 0.1 eV per atom above the lowest.", "Beside the open 4f shell of trivalent Ce, Eu or Yb, the gap in r²SCAN+rVV10 usually opens at the 4f levels, and was 4 to 8 times too narrow in our tests on five oxides.", "The moment on Ce is the spin alone, without the orbital moment, which opposes the spin and is usually larger."], "caution": "Some of these results are doubtful; see the notes after them.", "values": {"magnetic_order": "antiferromagnetic", "kind_of_order_is_decided_in_this_method": true, "net_moment_μB_per_formula_unit": 0.0, "site_moments_μB": {"Ce": [1.01, -1.01]}, "list_of_orders_from_another_structure_or_filling": [{"order": "spins opposed in 2/3 of the Ce–Ce pairs at 4.21 Å and none at 5.88 Å", "energy_meV_per_magnetic_atom": -250}, {"order": "spins opposed in 2/3 of the Ce–Ce pairs at 4.21 Å and all at 5.88 Å", "energy_meV_per_magnetic_atom": -250}, {"order": "spins opposed in none of the Ce–Ce pairs at 4.21 Å and all at 5.88 Å", "energy_meV_per_magnetic_atom": -250}, {"order": "the ground state's order (spins opposed in 1/3 of the Ce–Ce pairs at 4.21 Å and all at 5.88 Å)", "energy_meV_per_magnetic_atom": -98}, {"order": "parallel spins", "energy_meV_per_magnetic_atom": 0}, {"order": "spins opposed in all of the Ce–Ce pairs at 4.21 Å and all at 5.88 Å", "energy_meV_per_magnetic_atom": 35}]}, "structure": {"cell": {"a": 4.281, "c": 27.849}, "sites": [["Ce", "6c", 0, 0, 0.3946], ["Si", "3a", 0, 0, 0], ["Cl", "6c", 0, 0, 0.2164]], "relaxed_in": "r²SCAN+rVV10", "starting_structure": "a calculated one, made by putting other elements into a structure from the Materials Project or the Crystallography Open Database and relaxing it with the learned potential PET-OMat"}, "ground_state": {"method": "r²SCAN+rVV10", "program": "dft", "energy_above_hull_meV_per_atom": 19}, "notes_on_the_results": {"notes": ["By their coarse meshes of k-points, the list's energies can be several meV off.", "Spins are opposed in 1/3 of the Ce–Ce pairs at 4.21 Å and in 2/3 at 4.28 Å. The spins form (012) layers 1.5 to 2.1 Å apart, two up and two down.", "This is the lowest state found from 14 collinear starts. The list's distances and energies, per Ce, are from rougher runs with fewer k-points, on the structure to which parallel spins first relaxed. With the two compared states relaxed and with the full k-points, this state lies 2.0 meV per Ce below parallel spins. The order that is lowest in the list has no final run to set against this one, so the pattern of the opposed spins is in doubt. The list leaves out further states, from −98 up.", "Parallel spins gain 155 meV per Ce by a distortion that changes the crystal's symmetry, to which an opposed start led. Much of that gain may come from another filling of the f orbitals, and not from the atoms' moves. No other order was obtained there.", "The list is from before parallel spins gained 155 meV per Ce, so its differences hold much of that gain, and aren't couplings of the spins."]}}